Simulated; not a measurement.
{"title": "First ligand exchange, on β-Si₃N₄(0001) with 6.0 NH₂ and 6.0 NH per nm²: POCl₃ binds at N–H and loses Cl as HCl", "sort": "first ligand exchange", "process": "Steps of this sort occur in a precursor's half-cycle of atomic layer deposition. These molecules and this surface are one of many combinations that were calculated for comparison, and need not be a working process.", "equation": "N–H* + POCl₃ → N–POCl₂* + HCl", "notation": "A star marks what is bound to the surface.", "surface": "β-Si₃N₄(0001) with 6.0 NH₂ and 6.0 NH per nm²", "molecules": ["POCl₃, phosphoryl chloride", "HCl, hydrogen chloride"], "series": [{"series": "on several surfaces: POCl₃ binds at X–H and loses Cl as HCl", "what_changes": "the surface", "here": "β-Si₃N₄(0001) with 6.0 NH₂ and 6.0 NH per nm²"}, {"series": "on β-Si₃N₄(0001) with 6.0 NH₂ and 6.0 NH per nm²: MOCl₃ binds at N–H and loses Cl as HCl", "what_changes": "the central atom M", "here": "P"}, {"series": "on β-Si₃N₄(0001) with 6.0 NH₂ and 6.0 NH per nm²: POL₃ binds at N–H and loses L as HL", "what_changes": "the ligand L", "here": "Cl"}, {"series": "on β-Si₃N₄(0001) with 6.0 NH₂ and 6.0 NH per nm²: a precursor of P binds at N–H and loses Cl as HCl", "what_changes": "the rest of the precursor", "here": "POCl₃"}], "method": {"slab": "The slab was cut from the bulk crystal, with five atomic planes. Its lowest layers are held at the bulk's places, and their cut bonds are capped with H. Its top was annealed with the learned potential PET-MAD-S 1.6, and r²SCAN+rVV10 then chose among several forms. The cell has r²SCAN+rVV10's own lattice constants. The crystal's own narrow channels run straight through the slab, to its held back. For this record DFT relaxed all but the 60 held atoms of the slab's 159 (Si₄₅N₆₉H₄₅), in a periodic cell of 13.16 by 13.16 Å at 120° (1.50 nm²) that is 27.5 Å high. Any DFT that went into making the slab beforehand, as for its lattice constants, was done in our DFT code, another plane-wave PAW code.", "dft": "Plane-wave PAW DFT in VASP 6.6.1, with a cutoff of 500 eV, the Γ point alone, Gaussian smearing of 0.01 eV and a dipole correction. Each gas is one molecule in a box, at the same cutoff. The PAW datasets are VASP's Cl_h, H_GW, N_GW_new, O_GW_new, P_h and Si, whose projectors are applied in real space on slabs. Structures were converged on r²SCAN+rVV10's own forces, to 0.03 eV/Å unless a doubt says otherwise, by our optimiser, in which a learned potential only chooses the next point. Each energy is then a single point from a fresh start, with its total moment held at a whole number. Where a closed shell on a slab had orbitals that polarise easily, or a narrow gap, a start with opposed moments was tried too, and a triplet if that won, if the gap was narrow or, in r²SCAN+rVV10, if one atom had filled and empty levels close together. A molecule with a small gap was tried at other total moments. Other methods began from r²SCAN+rVV10's moments, and on a slab kept an open shell's total. The lowest state is given, and that search can miss a lower one. The values in HSE06-D3(BJ), rev-vdW-DF2 and RPBE are such single points on r²SCAN+rVV10's structures, and not those methods' own minima or saddles. RPBE has no dispersion term, so can put a state that dispersion binds, as it does a large adsorbed molecule, far too high. Short launches in RPBE start each run, seed its spins, and print the charges of r²SCAN+rVV10's orbitals, which they then hold still. Their energies and forces, of which VASP can warn, aren't used.", "search": "Paths were searched with the potential PET-MAD (PET-MAD-S 1.6, learned from r²SCAN without spin), with D3(BJ) added. From 16 choices of reacting atoms it relaxed 214 poses with the bonds half made, tried to climb from 34 of them to saddles, and drove the bonds from 20 other starts, and found 32 paths, repeats included. The choices were of these sorts: at an NH₂ bonded to one Si, with that group's own hydrogen; at an NH₂ bonded to one Si, with the proton brought to an NH bonded to two Si; at an NH₂ bonded to one Si, with the proton brought to an NH₂ bonded to one Si; at an NH bonded to two Si, with that group's own hydrogen; at an NH bonded to two Si, with the proton brought to an NH₂ bonded to one Si; at an NH bonded to two Si, with the proton brought to an NH bonded to two Si. A second learned potential made 157 further searches for saddles and relaxed 200 poses of the adsorbed gas. 9 of the lowest paths were then tried in DFT. The record gives one that runs downhill from the gas if there is one, and otherwise the lowest, preferring those without side reactions. Each saddle has a negative curvature in DFT, and was followed down on both sides. A lower path, or another reaction altogether, may exist. Any barrier between the gas and the path's start wasn't searched for in DFT.", "clusters": "A value “on a cluster” is the slab's in HSE06-D3(BJ), plus the named method's less HSE06-D3(BJ)'s on H15Cl3N5OPSi4, which is cut from each structure around the reacting atoms, with H on its 10 cut bonds. A gas is its own cluster. Those runs are PySCF's, all-electron and scalar-relativistic (X2C), with density fitting and no counterpoise correction. The functionals are in x2c-TZVPPall with added diffuse functions, and the VV10 and rVV10 terms are evaluated on densities that were converged without them. Whatever the cluster leaves out, such as most of a molecule's binding by dispersion, stays the hybrid's. As a test of the cut, the change from r²SCAN+rVV10 to HSE06-D3(BJ) in the barrier differs by 0.03 eV between cluster and slab, or 6% of that value. In six other cases, ωB97M-V's values on a cluster lay a mean 0.07 eV (6%) from its values on the whole slab in our DFT code, mostly binding more, and 0.19 eV (25%) for one adsorption.", "zero_point_terms": "They are harmonic, from the vibrations of 9 atoms at and around the reacting bonds, with all the others held. Each is for r²SCAN+rVV10's own states, and needn't suit a method whose value is between others. DFT's are from central differences of 0.03 Å, which soften the turning of an X–H, so that a free H₂'s or HF's reads up to about 200i cm⁻¹. "}, "known_errors": ["This sort of step missed our check against measurements. Against 4 measured apparent activation energies, of silanes with silica's OH and of water with Al–CH₃, with zero-point terms added, r²SCAN+rVV10 was off by 0.27 eV on average (31% of their mean size), and too low in 2. On the same structures the error was 0.26 eV (30%) in HSE06-D3(BJ), 0.28 eV (33%) in rev-vdW-DF2, 0.48 eV (56%) in RPBE. Of 5 differences over 0.3 eV between those cases, r²SCAN+rVV10 had the right sign in 3, and was off by 0.45 eV (55%) on average. One reference was measured in supercritical CO₂, and one is our slope through two measured rates. No barrier of a metal precursor, or on a nitride, was checked. As a rough test of energies, one molecule's ligand exchanges in r²SCAN+rVV10 released this share of a whole cycle's measured heat, which includes the film's condensation: 72% for Al₂O₃. These checks, and any counts of repeated searches, are from calculations in our DFT code, another code. On our DFT code's structures for 81 cases, VASP's barriers and energies differed from that code's by a mean 0.016 eV in r²SCAN+rVV10 (1.4% of their mean size), by 0.009 eV or less in HSE06-D3(BJ) and RPBE (under 1%), and by 0.031 eV in rev-vdW-DF2 (3%). In the 38 quickest of 64 cases that were repeated whole, r²SCAN+rVV10's values differed by a median 0.013 eV (1%). But three of those searches ended with another path or site, and had values up to fourfold, or 1.5 eV, apart.", "In 97 random steps of this kind, searched with one potential, a second search with twice the tries found a path more than 0.1 eV lower, or one with no barrier, in 16, where barriers averaged 0.9 eV. Three slower ones hadn't ended, and neither search can find a mechanism that wasn't among its routes.", "In our DFT code, a finer k-mesh moved barriers and reaction energies by under 0.01 eV on average (under 1%), and by 0.17 eV at most.", "Energies are electronic ones, extrapolated to no smearing, with no zero-point, thermal or entropy terms and no spin–orbit coupling. They hold for this slab and coverage, and the slab's size wasn't varied for this case."], "doubts": ["Some of these results are doubtful; see the notes after them."], "reacting_bonds": {"site_and_mechanism": "at an NH₂ bonded to one Si, with that group's own hydrogen", "bonds_to_form": ["P160–N134"], "bonds_to_break": ["N134–H137", "P160–Cl162"], "pairs_that_the_search_drew_together": ["H137–Cl162"]}, "outcome": "Three saddles were found on the path. The path's largest rise is from the path's end to the products apart.", "values": [{"quantity": "barrier"}, {"quantity": "saddle's energy from the gas"}, {"quantity": "reverse barrier, with further reactions"}, {"quantity": "largest rise, with further reactions", "definition": "Each method's own largest rise from one state to a later one, between the reactants and the products, among the states that it calculated. In r²SCAN+rVV10 it's from the path's end to the products apart. It isn't that of the equation as written, since other bonds have changed too (in the path's end, H137–N152 formed).", "eV": {"HSE06-D3(BJ)": 1.02, "rev-vdW-DF2": 0.91, "RPBE": 1.26, "ωB97M-V on a cluster": 0.92}, "zero_point_term_to_add_eV": {"r²SCAN+rVV10": -0.16}}, {"quantity": "adsorption energy", "definition": "The energy of the path's start less that of the reactants apart. It's negative where the gas binds, before it reacts. Only places near the reacting sites were searched.", "eV": {"HSE06-D3(BJ)": -0.51, "rev-vdW-DF2": -0.4, "RPBE": 0.23, "ωB97M-V on a cluster": -0.48}, "zero_point_term_to_add_eV": {"r²SCAN+rVV10": 0.01}}, {"quantity": "reaction energy", "definition": "The energy of the products apart less that of the reactants apart. It's negative where the step releases energy. The surface after was relaxed from this path's end, and may not be in its lowest form.", "eV": {"r²SCAN+rVV10": -0.98, "HSE06-D3(BJ)": -1.14, "rev-vdW-DF2": -0.89, "RPBE": -0.35, "ωB97M-V on a cluster": -1.1}, "agreement": "The slab's 3 methods with dispersion agree on the sign, and span 0.25 eV, or 26% of r²SCAN+rVV10's value. RPBE, without dispersion, has the same sign as r²SCAN+rVV10.", "zero_point_term_to_add_eV": {"r²SCAN+rVV10": -0.12}}, {"quantity": "reaction energy before anything leaves, with further reactions", "definition": "The energy of the path's end less that of the reactants apart. At the path's end the acid is a salt, with its proton on N152, 1.9 Å from the halide. It isn't that of the equation as written, since other bonds have changed too (in the path's end, H137–N152 formed).", "eV": {"r²SCAN+rVV10": -2.0, "HSE06-D3(BJ)": -2.17, "rev-vdW-DF2": -1.8, "RPBE": -0.68, "ωB97M-V on a cluster": -2.02}, "agreement": "The slab's 3 methods with dispersion agree on the sign, and span 0.37 eV, or 18% of r²SCAN+rVV10's value. RPBE, without dispersion, has the same sign as r²SCAN+rVV10.", "zero_point_term_to_add_eV": {"r²SCAN+rVV10": 0.04}}, {"quantity": "desorption energy of what leaves, with further reactions", "definition": "The energy of the products apart less that of the path's end. It includes the surface's relaxation afterwards, and no barrier to it was searched for. At the path's end the acid is a salt, with its proton on N152, 1.9 Å from the halide. It isn't that of the equation as written, since other bonds have changed too (in the path's end, H137–N152 formed).", "eV": {"HSE06-D3(BJ)": 1.02, "rev-vdW-DF2": 0.91, "RPBE": 0.33, "ωB97M-V on a cluster": 0.92}, "zero_point_term_to_add_eV": {"r²SCAN+rVV10": -0.16}}], "notes": ["N134–H137 parted between intermediate 4 and the path's end, along a rough scan that rose by 0.01 eV at most and stayed below the highest saddle.", "Where two minima follow each other on the path, the saddle between them wasn't located. They can differ in conformation or in bonding.", "A separate search over sites and conformers found no product of this equation alone that lies more than 0.05 eV below this path's.", "HSE06-D3(BJ)'s exact exchange is on VASP's coarser grid (PRECFOCK = Fast). "], "states": {"about": "All of these are r²SCAN+rVV10's, unless a key names another method. An atom's number is its place in the cell, and a bonded neighbour is any atom within about 1.3 times the sum of the covalent radii, which at a saddle can be a mere contact. Energies count from the surface before the step, with any arriving gas far away. An imaginary wavenumber is from DFT's curvature along a direction that the optimiser's model gave, so its size is roughly a lower limit. Stiff vibrations are the harmonic ones above 1300 cm⁻¹, of the atoms around the reacting bonds alone. A slab's gap and edges are those of the whole thin slab at its k-points, surface states and underside included, so they aren't the material's own. Where a molecule has no bound empty level, its LUMO is a state of its box. The dipole is the whole cell's, and is positive where its positive end is on top. Bader's charges are from VASP's smooth valence density, in basins that critic2 found, and in tests lay up to 0.23 e from those of our DFT code (about 6% of Si's, and 10% of H's). ", "in_order": [{"state": "the surface before the step", "is": "a minimum", "lengths_Å": {"N134–H137": 1.01}, "stiff_vibrations_per_cm": [1526, 3502, 3602], "bonded_neighbours_Å": {"N134": "H140 1.01, H137 1.01, Si86 1.73", "H137": "N134 1.01"}, "bader_charges_e": {"N134": -1.65, "H137": 0.41}, "gap_eV": {"r²SCAN+rVV10": 3.7, "HSE06-D3(BJ)": 4.14}, "band_edges_from_the_vacuum_eV": {"r²SCAN+rVV10": {"highest_filled": -4.24, "lowest_empty": -0.54}, "HSE06-D3(BJ)": {"highest_filled": -4.87, "lowest_empty": -0.73}}, "dipole_e_Å": 0.75}, {"state": "the arriving gas", "is": "a molecule of POCl₃", "lengths_Å": {"P160–Cl162": 2.0}, "stiff_vibrations_per_cm": [1320], "bonded_neighbours_Å": {"P160": "O161 1.45, Cl163 2.00, Cl162 2.00, Cl164 2.00", "Cl162": "P160 2.00"}, "bader_charges_e": {"P160": 3.05, "Cl162": -0.56}, "homo_lumo_gap_eV": {"r²SCAN+rVV10": 5.54, "HSE06-D3(BJ)": 6.63}}, {"state": "the path's start", "is": "a minimum", "lengths_Å": {"P160–N134": 3.6, "N134–H137": 1.01, "P160–Cl162": 2.01, "H137–Cl162": 3.11}, "stiff_vibrations_per_cm": [1524, 3495, 3596], "bonded_neighbours_Å": {"N134": "H140 1.01, H137 1.01, Si86 1.73", "H137": "N134 1.01", "P160": "O161 1.46, Cl164 1.99, Cl163 2.01, Cl162 2.01", "Cl162": "P160 2.01"}, "bader_charges_e": {"N134": -1.66, "H137": 0.43, "P160": 3.0, "Cl162": -0.57, "sum over the atoms from the gas": -0.05}, "gap_eV": {"r²SCAN+rVV10": 1.86, "HSE06-D3(BJ)": 2.76}, "dipole_e_Å": 0.76}, {"state": "saddle 1", "is": "a saddle", "energy_eV": -0.01, "lengths_Å": {"P160–N134": 2.51, "N134–H137": 1.02, "P160–Cl162": 2.03, "H137–Cl162": 2.81}, "angles_deg": {"H137–N134–P160": 100, "Cl162–P160–N134": 80}, "stiff_vibrations_per_cm": [1585, 3372, 3466], "bonded_neighbours_Å": {"N134": "H137 1.02, H140 1.02, Si86 1.77", "H137": "N134 1.02", "P160": "O161 1.46, Cl164 2.03, Cl162 2.03, Cl163 2.06", "Cl162": "P160 2.03"}, "bader_charges_e": {"N134": -1.58, "H137": 0.41, "P160": 2.92, "Cl162": -0.55}, "gap_eV": {"r²SCAN+rVV10": 1.89, "HSE06-D3(BJ)": 2.82}, "dipole_e_Å": 0.31}, {"state": "intermediate 1", "is": "a minimum", "energy_eV": -0.16, "lengths_Å": {"P160–N134": 1.94, "N134–H137": 1.02, "P160–Cl162": 2.09, "H137–Cl162": 2.59}}, {"state": "intermediate 2", "is": "a minimum", "energy_eV": -0.2, "lengths_Å": {"P160–N134": 1.78, "P160–Cl162": 2.33, "H137–Cl162": 2.38}}, {"state": "saddle 2", "is": "a saddle", "energy_eV": -0.16, "lengths_Å": {"P160–N134": 1.74, "P160–Cl162": 2.39, "H137–Cl162": 2.39}, "angles_deg": {"H137–N134–P160": 104, "Cl162–P160–N134": 85}, "imaginary_wavenumber_per_cm": 740, "stiff_vibrations_per_cm": [1498, 1590, 3367], "bonded_neighbours_Å": {"H137": "N134 1.03", "P160": "O161 1.47, N134 1.74, Cl163 2.05, Cl164 2.18, Cl162 2.39", "Cl162": "P160 2.39"}, "bader_charges_e": {"N134": -1.79, "H137": 0.5, "P160": 2.93, "Cl162": -0.61}, "gap_eV": {"r²SCAN+rVV10": 3.3, "HSE06-D3(BJ)": 4.25}, "dipole_e_Å": -0.44, "other_bonds_since_the_reactants": "N134–H140 parted"}, {"state": "intermediate 3", "is": "a minimum", "energy_eV": -0.72, "lengths_Å": {"P160–N134": 1.65, "N134–H137": 1.06, "P160–Cl162": 3.52, "H137–Cl162": 2.11}, "stiff_vibrations_per_cm": [1378, 2781, 2943], "bonded_neighbours_Å": {"N134": "H137 1.06, P160 1.65, Si86 1.80", "H137": "N134 1.06", "P160": "O161 1.46, N134 1.65, Cl163 2.00, Cl164 2.03", "Cl162": "none"}, "bader_charges_e": {"N134": -1.95, "H137": 0.51, "P160": 3.2, "Cl162": -0.77}, "gap_eV": {"r²SCAN+rVV10": 4.13, "HSE06-D3(BJ)": 4.95}, "dipole_e_Å": -0.63, "other_bonds_since_the_reactants": "N104–H140 formed, and N134–H140 parted"}, {"state": "saddle 3", "is": "a saddle", "energy_eV": -0.3, "lengths_Å": {"P160–N134": 1.71, "N134–H137": 1.06, "P160–Cl162": 3.28, "H137–Cl162": 2.12}, "angles_deg": {"H137–N134–P160": 100, "Cl162–P160–N134": 66}, "imaginary_wavenumber_per_cm": 770, "stiff_vibrations_per_cm": [1311, 1321, 1487, 1522, 2777], "bonded_neighbours_Å": {"N134": "H137 1.06, H140 1.22, P160 1.71, Si86 1.88", "H137": "N134 1.06", "P160": "O161 1.46, N134 1.71, Cl163 2.00, Cl164 2.01", "Cl162": "none"}, "bader_charges_e": {"N134": -1.84, "H137": 0.52, "P160": 3.18, "Cl162": -0.77}, "gap_eV": {"r²SCAN+rVV10": 3.59, "HSE06-D3(BJ)": 4.54}, "dipole_e_Å": -0.37, "other_bonds_since_the_reactants": "N134–H140 parted"}, {"state": "intermediate 4", "is": "a minimum", "energy_eV": -0.37, "lengths_Å": {"P160–N134": 1.71, "N134–H137": 1.17, "P160–Cl162": 3.4, "H137–Cl162": 1.74}}, {"state": "the path's end", "is": "a minimum", "energy_eV": -2.0, "lengths_Å": {"P160–N134": 1.61, "N134–H137": 4.16, "P160–Cl162": 4.66, "H137–Cl162": 1.92}, "stiff_vibrations_per_cm": [2561, 3158], "bonded_neighbours_Å": {"H137": "N152 1.07", "P160": "O161 1.47, N134 1.61, Cl163 2.02, Cl164 2.03", "Cl162": "none"}, "bader_charges_e": {"N134": -1.99, "H137": 0.54, "P160": 3.23, "Cl162": -0.76}, "gap_eV": {"r²SCAN+rVV10": 3.56, "HSE06-D3(BJ)": 4.47}, "dipole_e_Å": -0.25, "other_bonds_since_the_reactants": "H137–N152 formed"}, {"state": "the surface after the step", "is": "a minimum", "lengths_Å": {"P160–N134": 1.6}, "stiff_vibrations_per_cm": [3029], "bonded_neighbours_Å": {"N134": "H140 1.04, P160 1.60, Si86 1.76", "P160": "O161 1.46, N134 1.60, Cl164 2.04, Cl163 2.04"}, "bader_charges_e": {"N134": -1.99, "P160": 3.21}, "gap_eV": {"r²SCAN+rVV10": 3.42, "HSE06-D3(BJ)": 4.26}, "band_edges_from_the_vacuum_eV": {"r²SCAN+rVV10": {"highest_filled": -4.96, "lowest_empty": -1.54}, "HSE06-D3(BJ)": {"highest_filled": -5.56, "lowest_empty": -1.3}}, "dipole_e_Å": 0.15}, {"state": "the leaving gas", "is": "a molecule of HCl", "lengths_Å": {"H137–Cl162": 1.28}, "stiff_vibrations_per_cm": [2975], "bonded_neighbours_Å": {"H137": "Cl162 1.28", "Cl162": "H137 1.28"}, "bader_charges_e": {"H137": 0.3, "Cl162": -0.3}, "homo_lumo_gap_eV": {"r²SCAN+rVV10": 7.79, "HSE06-D3(BJ)": 8.3}}]}, "structures": {"about": "Positions in Å of the reacting groups and the atoms that hold them, with the vacuum along +z. The slab is periodic in its plane, so two bonded atoms may be printed a cell apart. The minima and saddles are r²SCAN+rVV10's.", "the path's start": "Si86 1.53 9.81 13.01; N134 2.06 8.98 14.43; H137 2.01 9.55 15.27; H140 1.69 8.05 14.59; N152 0.14 12.69 14.42; P160 4.28 8.82 17.26; O161 4.49 10.08 16.56; Cl162 2.52 8.73 18.23; Cl163 5.63 8.49 18.72; Cl164 4.31 7.17 16.16", "saddle 1": "Si86 1.51 9.82 13.01; N134 1.81 8.87 14.47; H137 0.89 8.56 14.79; H140 2.23 7.98 14.20; N152 0.14 12.70 14.42; P160 2.91 9.33 16.68; O161 4.03 9.80 15.86; Cl162 1.20 10.40 16.89; Cl163 3.57 9.58 18.62; Cl164 2.47 7.36 16.85", "saddle 2": "Si86 1.48 9.85 12.96; N134 1.59 8.67 14.39; H137 0.59 8.56 14.58; H140 1.90 7.62 13.85; N152 0.15 12.72 14.43; P160 2.26 9.09 15.95; O161 2.94 10.35 16.23; Cl162 0.12 10.06 16.37; Cl163 1.68 7.66 17.31; Cl164 4.05 7.92 15.51", "saddle 3": "Si86 1.51 9.87 12.97; N134 1.68 8.74 14.47; H137 0.73 8.92 14.91; H140 1.80 7.67 13.90; N152 0.26 12.88 14.50; P160 2.68 8.95 15.83; O161 3.17 10.29 16.12; Cl162 -0.33 10.21 16.20; Cl163 1.76 7.98 17.31; Cl164 4.19 7.68 15.48", "the path's end": "Si86 1.51 9.84 12.98; N134 1.93 8.94 14.42; H137 -0.54 12.27 14.72; H140 1.89 7.92 14.26; N152 0.34 12.85 14.54; P160 2.09 9.50 15.92; O161 1.97 10.95 16.11; Cl162 -2.11 11.48 15.50; Cl163 0.80 8.45 17.07; Cl164 3.88 8.81 16.59"}, "notes_on_the_results": {"doubts": ["By intermediate 3, N134–H140 parted too. The equation doesn't show that, and the energies include it.", "By the path's end, H137–N152 formed too. The equation doesn't show that, and the energies include it."]}, "run_times": ["search for the step's paths with the learned potential PET-MAD and D3(BJ) (164 atoms): 11,310 s on 16 vCPUs (Intel Xeon).", "first guesses at the step's saddles with the learned potential PET-MAD and D3(BJ) (164 atoms): 656 s on 16 vCPUs (Intel Xeon).", "searches for saddles and their ends with a learned potential, and not DFT, 3 runs (164 atoms): 27 to 638 s each on one shared H100.", "relaxations with a learned potential, and not DFT, 2 runs (162 to 164 atoms): 46 to 56 s each on one shared H100.", "checks of the proposed structures with the learned potential PET-MAD and D3(BJ), 2 runs (164 atoms): 40 to 367 s each on 8 vCPUs (Intel Xeon).", "search for the lowest product with the learned potential PET-MAD and D3(BJ) (164 atoms): 822 s on 16 vCPUs (AMD EPYC).", "single points of a molecule or a capped cluster in HSE06-D3(BJ), ωB97M-V, r²SCAN+rVV10, in a triple-zeta basis, in PySCF, 3 runs (2 to 24 atoms): 10 to 204 s each on 8 vCPUs (AMD EPYC, Intel Xeon).", "single points of a molecule or a capped cluster in HSE06-D3(BJ), ωB97M-V, r²SCAN+rVV10, in a triple-zeta basis, in PySCF, 7 runs (27 to 29 atoms): 278 to 341 s each on 16 vCPUs (AMD EPYC, Intel Xeon)."]}